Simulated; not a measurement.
{"formula": "C11H16Cu3N6OS3", "space_group": "P-1", "property": "orbital make-up of the electronic states", "method": {"name": "r²SCAN+rVV10, with Löwdin's projections of the states", "program": "our DFT code", "known_error": "In our tests on 61 crystals, our DFT code and VASP agreed within 0.05 eV on a centre and 1 point on a share nine times in ten, but another choice of orbitals often changes a share by 10 to 60% of itself, and typically moves a centre by 0.1 eV, or by 0.3 for an early metal's d and 0.7 for a metal's p."}, "notes": ["Our DFT code projects the states on free atoms' orbitals, made orthogonal by Löwdin's method, and our own script averages over energy, so counts and shares are approximate.", "A shell's centre is the mean energy of the middle 80% of its filled states, over all its element's atoms, and its marks are the means around their 10% and 90% points. Its count includes its share of the bonds, so a formally empty shell has one too.", "What a shell has below the lowest energy that is counted, as in the 2s bands of N, O and F, is left out, so its count can be short.", "Energies are from the valence-band top, and states are counted down to −12 eV. A shell may have gaps between its marks, so its centre is a mean and needn't be a level. Weight in a distant band can pull a mark far out, and the centre too.", "The shares of the highest filled and the lowest empty state are means over any states that are degenerate with them. Those within 0.3 eV can differ, since a flatter band nearby can outweigh that state.", "The rest of the states lies in shells that aren't named, such as most elements' outer s, or in no orbital, as between the atoms. Most metals' empty p shells aren't projected on, so their neighbours' counts and shares take in part of that weight.", "The remaining notes are on the crystal's structure and ground state.", "r²SCAN binds monovalent Cu in oxides too weakly against divalent Cu and the metal, by about 0.1 eV for each Cu atom in our test against measurement. So it makes Cu₂O unstable against CuO and Cu, though the real one is stable.", "Without a U, the gap in r²SCAN+rVV10 of a compound with moments on an open d shell can be several times too narrow.", "r²SCAN+rVV10 can choose the wrong magnetic order, or give one to a crystal that really has none."], "structure": {"cell": {"a": 9.746, "b": 9.982, "c": 10.398, "alpha": 96.26, "beta": 102.42, "gamma": 114.22}, "sites": [["Cu", "2i", 0.0893, 0.2016, 0.0628], ["Cu", "2i", 0.3576, 0.8896, 0.4517], ["Cu", "2i", 0.3958, 0.0741, 0.9902], ["C", "2i", 0.0427, 0.1028, 0.6472], ["C", "2i", 0.0891, 0.1686, 0.7933], ["C", "2i", 0.0945, 0.3507, 0.3289], ["C", "2i", 0.187, 0.3273, 0.8563], ["C", "2i", 0.2225, 0.5116, 0.19], ["C", "2i", 0.2354, 0.8482, 0.1485], ["C", "2i", 0.2702, 0.4331, 0.7776], ["C", "2i", 0.2879, 0.5135, 0.0695], ["C", "2i", 0.3415, 0.3693, 0.3063], ["C", "2i", 0.4, 0.1215, 0.7097], ["C", "2i", 0.3953, 0.7897, 0.7259], ["O", "2i", 0.0527, 0.0573, 0.1733], ["N", "2i", 0.0422, 0.0841, 0.8781], ["N", "2i", 0.1934, 0.3656, 0.9809], ["N", "2i", 0.1935, 0.3704, 0.2374], ["N", "2i", 0.2586, 0.8551, 0.2647], ["N", "2i", 0.3953, 0.1144, 0.8205], ["N", "2i", 0.4881, 0.8285, 0.8321], ["H", "2i", 0.0145, 0.6473, 0.7215], ["H", "2i", 0.0853, 0.9512, 0.3931], ["H", "2i", 0.0815, 0.0156, 0.631], ["H", "2i", 0.0929, 0.1872, 0.5909], ["H", "2i", 0.0668, 0.2418, 0.3554], ["H", "2i", 0.1092, 0.514, 0.1585], ["H", "2i", 0.1554, 0.4409, 0.4206], ["H", "2i", 0.1864, 0.453, 0.7031], ["H", "2i", 0.2829, 0.604, 0.0209], ["H", "2i", 0.3006, 0.6097, 0.2726], ["H", "2i", 0.3272, 0.3844, 0.7206], ["H", "2i", 0.3566, 0.5418, 0.842], ["H", "2i", 0.3146, 0.2631, 0.3379], ["H", "2i", 0.4115, 0.5356, 0.1008], ["H", "2i", 0.4064, 0.4634, 0.395], ["H", "2i", 0.4135, 0.3778, 0.238], ["S", "2i", 0.201, 0.8395, 0.9851], ["S", "2i", 0.2596, 0.7258, 0.5806], ["S", "2i", 0.4053, 0.1329, 0.5543]], "relaxed_in": "r²SCAN+rVV10", "starting_structure": "a measured one from the Crystallography Open Database"}, "values": {"filled_shells": {"Cu 3d": {"electrons_per_atom": 9.6, "centre_eV": -2.08, "lower_mark_eV": -4.5, "upper_mark_eV": -0.7}, "C 2p": {"electrons_per_atom": 2.7, "centre_eV": -6.28, "lower_mark_eV": -9.1, "upper_mark_eV": -3.9}, "O 2p": {"electrons_per_atom": 4.5, "centre_eV": -5.21, "lower_mark_eV": -9.5, "upper_mark_eV": -1.5}, "N 2p": {"electrons_per_atom": 3.5, "centre_eV": -5.63, "lower_mark_eV": -8.9, "upper_mark_eV": -1.9}, "H 1s": {"electrons_per_atom": 0.6, "centre_eV": -6.39, "lower_mark_eV": -9.7, "upper_mark_eV": -4.2}, "S 3p": {"electrons_per_atom": 4.3, "centre_eV": -3.89, "lower_mark_eV": -7.6, "upper_mark_eV": -0.7}}, "shares_within_0.3_eV_of_the_valence_band_top_percent": {"Cu 3d": 53, "S 3p": 32, "N 2p": 10, "C 2p": 1, "the rest": 3}, "shares_within_0.3_eV_of_the_conduction_band_bottom_percent": {"Cu 3d": 45, "N 2p": 24, "O 2p": 14, "C 2p": 5, "H 1s": 3, "the rest": 9}, "shares_of_the_highest_filled_state_percent": {"Cu 3d": 52, "S 3p": 34, "N 2p": 10, "C 2p": 1, "the rest": 3}, "shares_of_the_lowest_empty_state_percent": {"Cu 3d": 45, "N 2p": 23, "O 2p": 14, "C 2p": 5, "H 1s": 3, "the rest": 9}}, "ground_state": {"method": "r²SCAN+rVV10", "program": "our DFT code", "energy_above_hull_meV_per_atom": 258, "magnetic_order": "antiferromagnetic"}, "notes_on_the_results": {"notes": ["The remaining notes are on the crystal's structure and ground state.", "Its volume ends 6% smaller than in the measured structure from which it began. The calculation leaves out thermal and zero-point expansion."]}, "run_times": {"this_property": ["Our DFT code, r²SCAN+rVV10 single point with density of states (80 atoms, 48 k-points, 294-point k-mesh for the density of states, spin-polarised): 31 min on 16 vCPUs (AMD EPYC)."]}}